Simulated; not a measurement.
{"material": "amorphous Sn₀.₇Si₀.₃O₂ on GaN", "family": "amorphous insulators on GaN and silicon carbide", "design": {"channel": "GaN", "host": "Sn", "guest": "Si", "share": 0.3, "nitrogen": 0}, "what": "one periodic stack of amorphous Sn₀.₇Si₀.₃O₂ and GaN(0001), with two interfaces", "formula": "Ga120Sn28H18N120O89Si12", "method": "Quenched from the melt with the learned potential PET-MAD, and partly relaxed in r²SCAN with the channel's inner planes held. The barriers use this stack's line-up, HSE06 edges for the channel, and dielectric-dependent PBE0 edges for the vibrating glass. The channel is two mirrored halves, whose backs are capped with hydrogen and face each other across a gap.", "check_against_measurements": {"summary": "Barriers for holes were compared with 18 photoemission values from three groups, mostly of simple oxides on GaN. A change of insulator within one group's values was 0.63 eV off, against 1.03 eV for predicting no change, but among the metal oxides alone it was hardly better than predicting no change. Barriers for electrons failed the same check (1.6 eV off, no better than no change), and oxynitrides, the interface's own dipole and the other properties are unchecked.", "properties": {"barrier for holes": {"bar": "missed, with an error in a change of 0.63 eV, where 0.5 was allowed and predicting no change gives 1.03", "least_change_taken_as_resolved": "0.65 eV"}}, "failed": {"barrier for electrons": "an error in a change of 1.63 eV, against a bar of 0.50 and 1.60 for predicting no change"}}, "known_limit": "Against 12 measured cases on GaN and SiC, ten of this method's conduction edges were within about 0.8 eV, as often high as low. MgO's was about 3 eV too low, and that of an oxide of Al and Ti 1.5 eV too high. So a change in the barrier for electrons between insulators was no better than predicting none.", "caveats": ["By our own rule, a cell is partly crystallised if its cations' strongest Bragg peak is over half a perfect crystal's. Glassy ones have 0.15 to 0.4 of it, and some lie between.", "The hybrid's gaps of these glasses can miss those of real films by about 2 eV either way. Silica's is 9.9 eV against a measured 8.9 (Afanas'ev and Stesmans, 2000), and MgO's barriers on GaN are 2.3 eV for holes and 0.1 for electrons, against a measured 1.2 and 2.8 (Supardan and colleagues, 2019)."], "quench_ps": 13.8, "partly_crystallised": false, "strongest_bragg_peak_of_the_cations": 0.217, "barriers_ev": {"electrons": -0.129, "holes": 1.375}, "r2scan_gap_at_one_k_point_ev": 1.881, "largest_force_left_ev_angstrom": 0.03, "structure_from_learned_potential": {"lattice_angstrom": [[9.567, 5.524, 0.0], [-9.567, 5.524, 0.0], [0.0, 0.0, 48.693]], "sites_fractional": [["Ga", 0.0038, 0.5045, 0.578], ["Ga", 0.1627, 0.8277, 0.5766], ["Ga", 0.002, 0.9977, 0.576], ["Ga", 0.1697, 0.3322, 0.5758], ["Ga", 0.3339, 0.6622, 0.5764], ["Ga", 0.3322, 0.1637, 0.5745], ["Ga", 0.5024, 0.5003, 0.5748], ["Ga", 0.6674, 0.8326, 0.5756], ["Ga", 0.4969, 0.9964, 0.5758], ["Ga", 0.6636, 0.3304, 0.5763], ["Ga", 0.8315, 0.6676, 0.5766], ["Ga", 0.8326, 0.1674, 0.5766], ["N", 0.1675, 0.6643, 0.5629], ["N", 0.3282, 0.9947, 0.5625], ["N", 0.1661, 0.1648, 0.5628], ["N", 0.3335, 0.4958, 0.5621], ["N", 0.4999, 0.8319, 0.5633], ["N", 0.4985, 0.3316, 0.5622], ["N", 0.6663, 0.6672, 0.5619], ["N", 0.836, 0.0025, 0.5636], ["N", 0.6671, 0.1644, 0.5629], ["N", 0.8338, 0.4981, 0.5645], ["N", 0.9986, 0.8324, 0.5626], ["N", 0.0013, 0.3353, 0.5648], ["Ga", 0.1667, 0.6662, 0.5232], ["Ga", 0.3322, 0.9986, 0.5228], ["Ga", 0.1665, 0.1664, 0.5227], ["Ga", 0.3336, 0.4997, 0.5227], ["Ga", 0.4998, 0.833, 0.5232], ["Ga", 0.5, 0.3334, 0.5226], ["Ga", 0.6669, 0.6668, 0.5225], ["Ga", 0.8338, 0.0005, 0.5232], ["Ga", 0.6668, 0.1663, 0.5231], ["Ga", 0.8337, 0.4998, 0.5238], ["Ga", 0.9999, 0.8332, 0.523], ["Ga", 0.0002, 0.3342, 0.5236], ["N", 0.0, 0.5, 0.5097], ["N", 0.1667, 0.8333, 0.5097], ["N", 0.0, 0.0, 0.5097], ["N", 0.1667, 0.3333, 0.5097], ["N", 0.3333, 0.6667, 0.5097], ["N", 0.3333, 0.1667, 0.5097], ["N", 0.5, 0.5, 0.5097], ["N", 0.6667, 0.8333, 0.5097], ["N", 0.5, 0.0, 0.5097], ["N", 0.6667, 0.3333, 0.5097], ["N", 0.8333, 0.6667, 0.5097], ["N", 0.8333, 0.1667, 0.5097], ["Ga", 0.0, 0.5, 0.4695], ["Ga", 0.1667, 0.8333, 0.4695], ["Ga", 0.0, 0.0, 0.4695], ["Ga", 0.1667, 0.3333, 0.4695], ["Ga", 0.3333, 0.6667, 0.4695], ["Ga", 0.3333, 0.1667, 0.4695], ["Ga", 0.5, 0.5, 0.4695], ["Ga", 0.6667, 0.8333, 0.4695], ["Ga", 0.5, 0.0, 0.4695], ["Ga", 0.6667, 0.3333, 0.4695], ["Ga", 0.8333, 0.6667, 0.4695], ["Ga", 0.8333, 0.1667, 0.4695], ["N", 0.1667, 0.6667, 0.4564], ["N", 0.3333, 1.0, 0.4564], ["N", 0.1667, 0.1667, 0.4564], ["N", 0.3333, 0.5, 0.4564], ["N", 0.5, 0.8333, 0.4564], ["N", 0.5, 0.3333, 0.4564], ["N", 0.6667, 0.6667, 0.4564], ["N", 0.8333, 1.0, 0.4564], ["N", 0.6667, 0.1667, 0.4564], ["N", 0.8333, 0.5, 0.4564], ["N", 0.0, 0.8333, 0.4564], ["N", 1.0, 0.3333, 0.4564], ["Ga", 0.1667, 0.6667, 0.4162], ["Ga", 0.3333, 1.0, 0.4162], ["Ga", 0.1667, 0.1667, 0.4162], ["Ga", 0.3333, 0.5, 0.4162], ["Ga", 0.5, 0.8333, 0.4162], ["Ga", 0.5, 0.3333, 0.4162], ["Ga", 0.6667, 0.6667, 0.4162], ["Ga", 0.8333, 1.0, 0.4162], ["Ga", 0.6667, 0.1667, 0.4162], ["Ga", 0.8333, 0.5, 0.4162], ["Ga", 0.0, 0.8333, 0.4162], ["Ga", 1.0, 0.3333, 0.4162], ["N", 0.0, 0.5, 0.4031], ["N", 0.1667, 0.8333, 0.4031], ["N", 0.0, 0.0, 0.4031], ["N", 0.1667, 0.3333, 0.4031], ["N", 0.3333, 0.6667, 0.4031], ["N", 0.3333, 0.1667, 0.4031], ["N", 0.5, 0.5, 0.4031], ["N", 0.6667, 0.8333, 0.4031], ["N", 0.5, 0.0, 0.4031], ["N", 0.6667, 0.3333, 0.4031], ["N", 0.8333, 0.6667, 0.4031], ["N", 0.8333, 0.1667, 0.4031], ["Ga", 0.0, 0.5, 0.3629], ["Ga", 0.1667, 0.8333, 0.3629], ["Ga", 0.0, 0.0, 0.3629], ["Ga", 0.1667, 0.3333, 0.3629], ["Ga", 0.3333, 0.6667, 0.3629], ["Ga", 0.3333, 0.1667, 0.3629], ["Ga", 0.5, 0.5, 0.3629], ["Ga", 0.6667, 0.8333, 0.3629], ["Ga", 0.5, 0.0, 0.3629], ["Ga", 0.6667, 0.3333, 0.3629], ["Ga", 0.8333, 0.6667, 0.3629], ["Ga", 0.8333, 0.1667, 0.3629], ["N", 0.1667, 0.6667, 0.3497], ["N", 0.3333, 1.0, 0.3497], ["N", 0.1667, 0.1667, 0.3497], ["N", 0.3333, 0.5, 0.3497], ["N", 0.5, 0.8333, 0.3497], ["N", 0.5, 0.3333, 0.3497], ["N", 0.6667, 0.6667, 0.3497], ["N", 0.8333, 1.0, 0.3497], ["N", 0.6667, 0.1667, 0.3497], ["N", 0.8333, 0.5, 0.3497], ["N", 0.0, 0.8333, 0.3497], ["N", 1.0, 0.3333, 0.3497], ["H", 0.3333, 1.0, 0.3288], ["H", 0.1667, 0.1667, 0.3288], ["H", 0.3333, 0.5, 0.3288], ["H", 0.5, 0.8333, 0.3288], ["H", 0.6667, 0.6667, 0.3288], ["H", 0.6667, 0.1667, 0.3288], ["H", 0.8333, 0.5, 0.3288], ["H", 0.0, 0.8333, 0.3288], ["H", 1.0, 0.3333, 0.3288], ["Ga", 0.0008, 0.5001, 0.9984], ["Ga", 0.167, 0.8322, 0.9995], ["Ga", 0.0062, 0.0019, 0.0013], ["Ga", 0.1673, 0.3328, 0.0011], ["Ga", 0.3377, 0.6637, 0.9968], ["Ga", 0.3381, 0.1697, 0.9996], ["Ga", 0.504, 0.5007, 0.001], ["Ga", 0.6695, 0.8336, 0.9995], ["Ga", 0.5013, 0.0003, 0.9995], ["Ga", 0.6698, 0.3352, 0.9992], ["Ga", 0.8366, 0.6712, 0.0011], ["Ga", 0.8326, 0.1656, 0.0018], ["N", 0.171, 0.6654, 0.0114], ["N", 0.3354, 0.0008, 0.012], ["N", 0.1715, 0.1688, 0.0136], ["N", 0.3346, 0.4986, 0.0129], ["N", 0.4998, 0.8317, 0.0125], ["N", 0.5029, 0.334, 0.0136], ["N", 0.6677, 0.669, 0.0136], ["N", 0.8377, 0.0007, 0.0131], ["N", 0.6674, 0.1667, 0.0136], ["N", 0.8368, 0.503, 0.0127], ["N", 0.0052, 0.8366, 0.0149], ["N", 0.9998, 0.3329, 0.0132], ["Ga", 0.1677, 0.6664, 0.0521], ["Ga", 0.3335, 0.9999, 0.0526], ["Ga", 0.1676, 0.1669, 0.0534], ["Ga", 0.3338, 0.5006, 0.053], ["Ga", 0.4994, 0.8325, 0.0525], ["Ga", 0.5005, 0.3333, 0.0532], ["Ga", 0.667, 0.6674, 0.0534], ["Ga", 0.8338, 0.9995, 0.0533], ["Ga", 0.6662, 0.1667, 0.0533], ["Ga", 0.834, 0.5003, 0.0528], ["Ga", 0.001, 0.8337, 0.0538], ["Ga", 1.0, 0.3338, 0.0533], ["N", 0.0, 0.5, 0.0665], ["N", 0.1667, 0.8333, 0.0665], ["N", 0.0, 0.0, 0.0665], ["N", 0.1667, 0.3333, 0.0665], ["N", 0.3333, 0.6667, 0.0665], ["N", 0.3333, 0.1667, 0.0665], ["N", 0.5, 0.5, 0.0665], ["N", 0.6667, 0.8333, 0.0665], ["N", 0.5, 0.0, 0.0665], ["N", 0.6667, 0.3333, 0.0665], ["N", 0.8333, 0.6667, 0.0665], ["N", 0.8333, 0.1667, 0.0665], ["Ga", 0.0, 0.5, 0.1067], ["Ga", 0.1667, 0.8333, 0.1067], ["Ga", 0.0, 0.0, 0.1067], ["Ga", 0.1667, 0.3333, 0.1067], ["Ga", 0.3333, 0.6667, 0.1067], ["Ga", 0.3333, 0.1667, 0.1067], ["Ga", 0.5, 0.5, 0.1067], ["Ga", 0.6667, 0.8333, 0.1067], ["Ga", 0.5, 0.0, 0.1067], ["Ga", 0.6667, 0.3333, 0.1067], ["Ga", 0.8333, 0.6667, 0.1067], ["Ga", 0.8333, 0.1667, 0.1067], ["N", 0.1667, 0.6667, 0.1198], ["N", 0.3333, 1.0, 0.1198], ["N", 0.1667, 0.1667, 0.1198], ["N", 0.3333, 0.5, 0.1198], ["N", 0.5, 0.8333, 0.1198], ["N", 0.5, 0.3333, 0.1198], ["N", 0.6667, 0.6667, 0.1198], ["N", 0.8333, 1.0, 0.1198], ["N", 0.6667, 0.1667, 0.1198], ["N", 0.8333, 0.5, 0.1198], ["N", 0.0, 0.8333, 0.1198], ["N", 1.0, 0.3333, 0.1198], ["Ga", 0.1667, 0.6667, 0.16], ["Ga", 0.3333, 1.0, 0.16], ["Ga", 0.1667, 0.1667, 0.16], ["Ga", 0.3333, 0.5, 0.16], ["Ga", 0.5, 0.8333, 0.16], ["Ga", 0.5, 0.3333, 0.16], ["Ga", 0.6667, 0.6667, 0.16], ["Ga", 0.8333, 1.0, 0.16], ["Ga", 0.6667, 0.1667, 0.16], ["Ga", 0.8333, 0.5, 0.16], ["Ga", 0.0, 0.8333, 0.16], ["Ga", 1.0, 0.3333, 0.16], ["N", 0.0, 0.5, 0.1732], ["N", 0.1667, 0.8333, 0.1732], ["N", 0.0, 0.0, 0.1732], ["N", 0.1667, 0.3333, 0.1732], ["N", 0.3333, 0.6667, 0.1732], ["N", 0.3333, 0.1667, 0.1732], ["N", 0.5, 0.5, 0.1732], ["N", 0.6667, 0.8333, 0.1732], ["N", 0.5, 0.0, 0.1732], ["N", 0.6667, 0.3333, 0.1732], ["N", 0.8333, 0.6667, 0.1732], ["N", 0.8333, 0.1667, 0.1732], ["Ga", 0.0, 0.5, 0.2134], ["Ga", 0.1667, 0.8333, 0.2134], ["Ga", 0.0, 0.0, 0.2134], ["Ga", 0.1667, 0.3333, 0.2134], ["Ga", 0.3333, 0.6667, 0.2134], ["Ga", 0.3333, 0.1667, 0.2134], ["Ga", 0.5, 0.5, 0.2134], ["Ga", 0.6667, 0.8333, 0.2134], ["Ga", 0.5, 0.0, 0.2134], ["Ga", 0.6667, 0.3333, 0.2134], ["Ga", 0.8333, 0.6667, 0.2134], ["Ga", 0.8333, 0.1667, 0.2134], ["N", 0.1667, 0.6667, 0.2265], ["N", 0.3333, 1.0, 0.2265], ["N", 0.1667, 0.1667, 0.2265], ["N", 0.3333, 0.5, 0.2265], ["N", 0.5, 0.8333, 0.2265], ["N", 0.5, 0.3333, 0.2265], ["N", 0.6667, 0.6667, 0.2265], ["N", 0.8333, 1.0, 0.2265], ["N", 0.6667, 0.1667, 0.2265], ["N", 0.8333, 0.5, 0.2265], ["N", 0.0, 0.8333, 0.2265], ["N", 1.0, 0.3333, 0.2265], ["H", 0.3333, 1.0, 0.2474], ["H", 0.1667, 0.1667, 0.2474], ["H", 0.3333, 0.5, 0.2474], ["H", 0.5, 0.8333, 0.2474], ["H", 0.6667, 0.6667, 0.2474], ["H", 0.6667, 0.1667, 0.2474], ["H", 0.8333, 0.5, 0.2474], ["H", 0.0, 0.8333, 0.2474], ["H", 1.0, 0.3333, 0.2474], ["Sn", 0.9912, 0.3329, 0.6408], ["O", 0.3859, 0.1791, 0.7057], ["Sn", 0.1167, 0.8706, 0.8912], ["O", 0.3011, 0.778, 0.7541], ["O", 0.6171, 0.292, 0.6123], ["O", 0.3402, 0.9101, 0.8098], ["O", 0.012, 0.9635, 0.8678], ["O", 0.1859, 0.4525, 0.7701], ["O", 0.0083, 0.1697, 0.9192], ["O", 0.6451, 0.5145, 0.9148], ["O", 0.8139, 0.1492, 0.9618], ["O", 0.1749, 0.0351, 0.6697], ["Si", 0.4171, 0.6406, 0.8706], ["O", 0.5258, 0.5067, 0.9632], ["O", 0.7168, 0.3917, 0.798], ["Sn", 0.0563, 0.5341, 0.8662], ["Sn", 0.8429, 0.5162, 0.6878], ["Si", 0.6668, 0.0013, 0.9509], ["O", 0.2095, 0.7132, 0.6547], ["Sn", 0.4924, 0.0314, 0.9085], ["O", 0.1135, 0.7808, 0.6121], ["O", 0.0104, 0.3766, 0.9011], ["O", 0.5501, 0.3769, 0.7575], ["O", 0.0308, 0.6184, 0.789], ["O", 0.1907, 0.1699, 0.7634], ["Si", 0.0013, 0.8395, 0.9526], ["O", 0.6916, 0.8395, 0.6132], ["Si", 0.9923, 0.2266, 0.8881], ["O", 0.6761, 0.5016, 0.6636], ["O", 0.8548, 0.7275, 0.9658], ["O", 0.6033, 0.1008, 0.7507], ["O", 0.8789, 0.6542, 0.7158], ["Sn", 0.1069, 0.7944, 0.8088], ["Si", 0.1956, 0.0299, 0.7566], ["O", 0.5282, 0.006, 0.9616], ["O", 0.156, 0.3256, 0.7131], ["Sn", 0.0991, 0.2715, 0.7515], ["O", 0.3202, 0.6343, 0.6126], ["O", 0.984, 0.8401, 0.9203], ["O", 0.6521, 0.0063, 0.918], ["Sn", 0.3485, 0.5054, 0.6354], ["O", 0.5104, 0.6255, 0.6602], ["O", 0.8457, 0.1701, 0.6162], ["O", 0.3332, 0.15, 0.6135], ["Sn", 0.2118, 0.147, 0.8646], ["O", 0.345, 0.6397, 0.9595], ["O", 0.3062, 0.8695, 0.8967], ["Sn", 0.587, 0.7877, 0.6896], ["O", 0.6281, 0.4331, 0.8514], ["O", 0.1227, 0.2613, 0.8689], ["O", 0.1779, 0.3217, 0.6147], ["Sn", 0.186, 0.1795, 0.9381], ["O", 0.3625, 0.0693, 0.7594], ["Si", 0.8788, 0.8458, 0.8489], ["O", 0.4864, 0.6774, 0.9013], ["O", 0.7398, 0.6225, 0.774], ["Sn", 0.9831, 0.3192, 0.9424], ["O", 0.4773, 0.0117, 0.6124], ["Sn", 0.4451, 0.9404, 0.7735], ["Sn", 0.357, 0.8828, 0.8512], ["Si", 0.0728, 0.6685, 0.636], ["O", 0.9904, 0.4753, 0.961], ["O", 0.8216, 0.6678, 0.6132], ["O", 0.7776, 0.7253, 0.8701], ["O", 0.6746, 0.8695, 0.9624], ["Sn", 0.7401, 0.0025, 0.7494], ["O", 0.9431, 0.7841, 0.827], ["O", 0.9974, 0.6601, 0.8864], ["Sn", 0.5318, 0.3477, 0.9388], ["O", 0.346, 0.1941, 0.9615], ["O", 0.511, 0.2119, 0.9099], ["O", 0.5406, 0.0385, 0.8675], ["O", 0.0405, 0.0045, 0.9626], ["Sn", 0.6796, 0.6557, 0.6378], ["O", 0.3498, 0.3666, 0.9225], ["Sn", 0.4353, 0.5691, 0.9351], ["O", 0.853, 0.9069, 0.748], ["Sn", 0.5347, 0.2214, 0.7367], ["O", 0.7942, 0.9164, 0.8355], ["O", 0.2155, 0.0871, 0.9044], ["O", 0.7002, 0.1431, 0.823], ["O", 0.4858, 0.1587, 0.6566], ["O", 0.5103, 0.515, 0.6127], ["O", 0.8993, 0.1903, 0.7562], ["Si", 0.4843, 0.1507, 0.6239], ["O", 0.0139, 0.5066, 0.6185], ["Si", 0.2464, 0.02, 0.6972], ["O", 0.1072, 0.908, 0.7779], ["O", 0.485, 0.7939, 0.8533], ["Si", 0.3276, 0.7947, 0.6779], ["O", 0.6027, 0.6561, 0.7149], ["O", 0.1354, 0.8282, 0.9626], ["O", 0.9357, 0.3964, 0.6764], ["Sn", 0.1382, 0.479, 0.6979], ["O", 0.2976, 0.9077, 0.6934], ["O", 0.6556, 0.3444, 0.7041], ["Sn", 0.695, 0.0078, 0.8499], ["O", 0.4555, 0.5377, 0.8542], ["O", 0.2518, 0.5795, 0.8739], ["Si", 0.4906, 0.4297, 0.8382], ["Sn", 0.5071, 0.324, 0.6757], ["O", 0.3473, 0.333, 0.6568], ["O", 0.5241, 0.4685, 0.8062], ["Sn", 0.8433, 0.9938, 0.6355], ["Sn", 0.7619, 0.5496, 0.8826], ["O", 0.1652, 0.7201, 0.8426], ["O", 0.1513, 0.9827, 0.7246], ["O", 0.0157, 0.0148, 0.6148], ["O", 0.8271, 0.4164, 0.8711], ["O", 0.1782, 0.4493, 0.659], ["Sn", 0.1383, 0.5952, 0.7605], ["O", 0.9857, 0.4157, 0.8331], ["O", 0.9975, 0.1601, 0.6563], ["O", 0.5991, 0.9009, 0.7791], ["O", 0.3599, 0.2712, 0.8404], ["O", 0.7669, 0.8389, 0.6635], ["Sn", 0.1798, 0.1581, 0.6399], ["Sn", 0.7689, 0.7113, 0.7381], ["O", 0.1376, 0.3047, 0.963], ["O", 0.0354, 0.525, 0.7252], ["O", 0.9537, 0.6462, 0.6575], ["O", 0.4867, 0.8637, 0.6675], ["O", 0.2387, 0.9796, 0.8562], ["Sn", 0.78, 0.3439, 0.8314], ["Si", 0.6355, 0.4659, 0.7844], ["O", 0.663, 0.3276, 0.9625], ["O", 0.3133, 0.6686, 0.6985], ["O", 0.8416, 0.1338, 0.8756], ["O", 0.6694, 0.9591, 0.7116]]}, "structure_after_r2scan": {"lattice_angstrom": [[9.567, 5.524, 0.0], [-9.567, 5.524, 0.0], [0.0, 0.0, 48.693]], "sites_fractional": [["Ga", 0.005, 0.5069, 0.5778], ["Ga", 0.1634, 0.8285, 0.5774], ["Ga", 0.0041, 0.9996, 0.5759], ["Ga", 0.1711, 0.3346, 0.5759], ["Ga", 0.3354, 0.6642, 0.5769], ["Ga", 0.3336, 0.1653, 0.5748], ["Ga", 0.5032, 0.5022, 0.5757], ["Ga", 0.6692, 0.8343, 0.5757], ["Ga", 0.4982, 0.9984, 0.5761], ["Ga", 0.6647, 0.332, 0.5764], ["Ga", 0.8325, 0.6687, 0.5772], ["Ga", 0.8336, 0.1683, 0.576], ["N", 0.1694, 0.6665, 0.5632], ["N", 0.3289, 0.996, 0.563], ["N", 0.168, 0.1673, 0.563], ["N", 0.3351, 0.4981, 0.5625], ["N", 0.5016, 0.8337, 0.5637], ["N", 0.4993, 0.3338, 0.5626], ["N", 0.6676, 0.6682, 0.5623], ["N", 0.8378, 0.0035, 0.5635], ["N", 0.6679, 0.1661, 0.5629], ["N", 0.8349, 0.4999, 0.5646], ["N", 0.9999, 0.8333, 0.5631], ["N", 0.0027, 0.3372, 0.5648], ["Ga", 0.1671, 0.6668, 0.5233], ["Ga", 0.3321, 0.9986, 0.523], ["Ga", 0.1669, 0.1668, 0.5227], ["Ga", 0.3339, 0.5001, 0.5228], ["Ga", 0.5, 0.8333, 0.5233], ["Ga", 0.5, 0.3339, 0.5227], ["Ga", 0.667, 0.6668, 0.5228], ["Ga", 0.834, 0.0004, 0.5231], ["Ga", 0.6667, 0.1665, 0.523], ["Ga", 0.8338, 0.5002, 0.5237], ["Ga", 0.0001, 0.8331, 0.5232], ["Ga", 0.0005, 0.3346, 0.5235], ["N", 0.0, 0.5, 0.5097], ["N", 0.1667, 0.8333, 0.5097], ["N", 0.0, 0.0, 0.5097], ["N", 0.1667, 0.3333, 0.5097], ["N", 0.3333, 0.6667, 0.5097], ["N", 0.3333, 0.1667, 0.5097], ["N", 0.5, 0.5, 0.5097], ["N", 0.6667, 0.8333, 0.5097], ["N", 0.5, 0.0, 0.5097], ["N", 0.6667, 0.3333, 0.5097], ["N", 0.8333, 0.6667, 0.5097], ["N", 0.8333, 0.1667, 0.5097], ["Ga", 0.0, 0.5, 0.4695], ["Ga", 0.1667, 0.8333, 0.4695], ["Ga", 0.0, 0.0, 0.4695], ["Ga", 0.1667, 0.3333, 0.4695], ["Ga", 0.3333, 0.6667, 0.4695], ["Ga", 0.3333, 0.1667, 0.4695], ["Ga", 0.5, 0.5, 0.4695], ["Ga", 0.6667, 0.8333, 0.4695], ["Ga", 0.5, 0.0, 0.4695], ["Ga", 0.6667, 0.3333, 0.4695], ["Ga", 0.8333, 0.6667, 0.4695], ["Ga", 0.8333, 0.1667, 0.4695], ["N", 0.1667, 0.6667, 0.4564], ["N", 0.3333, 1.0, 0.4564], ["N", 0.1667, 0.1667, 0.4564], ["N", 0.3333, 0.5, 0.4564], ["N", 0.5, 0.8333, 0.4564], ["N", 0.5, 0.3333, 0.4564], ["N", 0.6667, 0.6667, 0.4564], ["N", 0.8333, 1.0, 0.4564], ["N", 0.6667, 0.1667, 0.4564], ["N", 0.8333, 0.5, 0.4564], ["N", 0.0, 0.8333, 0.4564], ["N", 1.0, 0.3333, 0.4564], ["Ga", 0.1667, 0.6667, 0.4162], ["Ga", 0.3333, 1.0, 0.4162], ["Ga", 0.1667, 0.1667, 0.4162], ["Ga", 0.3333, 0.5, 0.4162], ["Ga", 0.5, 0.8333, 0.4162], ["Ga", 0.5, 0.3333, 0.4162], ["Ga", 0.6667, 0.6667, 0.4162], ["Ga", 0.8333, 1.0, 0.4162], ["Ga", 0.6667, 0.1667, 0.4162], ["Ga", 0.8333, 0.5, 0.4162], ["Ga", 0.0, 0.8333, 0.4162], ["Ga", 1.0, 0.3333, 0.4162], ["N", 0.0, 0.5, 0.4031], ["N", 0.1667, 0.8333, 0.4031], ["N", 0.0, 0.0, 0.4031], ["N", 0.1667, 0.3333, 0.4031], ["N", 0.3333, 0.6667, 0.4031], ["N", 0.3333, 0.1667, 0.4031], ["N", 0.5, 0.5, 0.4031], ["N", 0.6667, 0.8333, 0.4031], ["N", 0.5, 0.0, 0.4031], ["N", 0.6667, 0.3333, 0.4031], ["N", 0.8333, 0.6667, 0.4031], ["N", 0.8333, 0.1667, 0.4031], ["Ga", 0.0, 0.5, 0.3629], ["Ga", 0.1667, 0.8333, 0.3629], ["Ga", 0.0, 0.0, 0.3629], ["Ga", 0.1667, 0.3333, 0.3629], ["Ga", 0.3333, 0.6667, 0.3629], ["Ga", 0.3333, 0.1667, 0.3629], ["Ga", 0.5, 0.5, 0.3629], ["Ga", 0.6667, 0.8333, 0.3629], ["Ga", 0.5, 0.0, 0.3629], ["Ga", 0.6667, 0.3333, 0.3629], ["Ga", 0.8333, 0.6667, 0.3629], ["Ga", 0.8333, 0.1667, 0.3629], ["N", 0.1667, 0.6667, 0.3497], ["N", 0.3333, 1.0, 0.3497], ["N", 0.1667, 0.1667, 0.3497], ["N", 0.3333, 0.5, 0.3497], ["N", 0.5, 0.8333, 0.3497], ["N", 0.5, 0.3333, 0.3497], ["N", 0.6667, 0.6667, 0.3497], ["N", 0.8333, 1.0, 0.3497], ["N", 0.6667, 0.1667, 0.3497], ["N", 0.8333, 0.5, 0.3497], ["N", 0.0, 0.8333, 0.3497], ["N", 1.0, 0.3333, 0.3497], ["H", 0.3333, 1.0, 0.3288], ["H", 0.1667, 0.1667, 0.3288], ["H", 0.3333, 0.5, 0.3288], ["H", 0.5, 0.8333, 0.3288], ["H", 0.6667, 0.6667, 0.3288], ["H", 0.6667, 0.1667, 0.3288], ["H", 0.8333, 0.5, 0.3288], ["H", 0.0, 0.8333, 0.3288], ["H", 1.0, 0.3333, 0.3288], ["Ga", 0.9975, 0.4989, 0.9983], ["Ga", 0.1639, 0.8315, 0.9993], ["Ga", 0.0033, 0.001, 0.0011], ["Ga", 0.1636, 0.3316, 0.0005], ["Ga", 0.334, 0.6635, 0.9972], ["Ga", 0.3348, 0.1692, 0.9992], ["Ga", 0.5011, 0.5002, 0.0007], ["Ga", 0.6664, 0.8332, 0.9993], ["Ga", 0.4981, 0.9995, 0.9998], ["Ga", 0.6662, 0.3338, 0.9994], ["Ga", 0.8335, 0.6703, 0.0013], ["Ga", 0.8289, 0.1642, 0.0015], ["N", 0.1675, 0.6648, 0.0113], ["N", 0.3322, 0.0005, 0.0119], ["N", 0.1685, 0.1683, 0.0132], ["N", 0.3314, 0.4975, 0.0125], ["N", 0.4971, 0.8308, 0.0126], ["N", 0.4995, 0.3335, 0.0134], ["N", 0.6645, 0.6682, 0.0134], ["N", 0.8351, 0.0, 0.0129], ["N", 0.6649, 0.166, 0.0136], ["N", 0.8338, 0.5018, 0.0126], ["N", 0.0026, 0.8363, 0.0148], ["N", 0.9968, 0.3316, 0.0129], ["Ga", 0.1671, 0.6664, 0.0522], ["Ga", 0.333, 0.0, 0.0526], ["Ga", 0.1674, 0.167, 0.0533], ["Ga", 0.3333, 0.5003, 0.0529], ["Ga", 0.4991, 0.8325, 0.0526], ["Ga", 0.5, 0.3333, 0.0532], ["Ga", 0.6664, 0.6673, 0.0533], ["Ga", 0.8335, 0.9995, 0.0532], ["Ga", 0.666, 0.1667, 0.0534], ["Ga", 0.8336, 0.5002, 0.0528], ["Ga", 0.0007, 0.8338, 0.0539], ["Ga", 0.9996, 0.3335, 0.0532], ["N", 0.0, 0.5, 0.0665], ["N", 0.1667, 0.8333, 0.0665], ["N", 0.0, 0.0, 0.0665], ["N", 0.1667, 0.3333, 0.0665], ["N", 0.3333, 0.6667, 0.0665], ["N", 0.3333, 0.1667, 0.0665], ["N", 0.5, 0.5, 0.0665], ["N", 0.6667, 0.8333, 0.0665], ["N", 0.5, 0.0, 0.0665], ["N", 0.6667, 0.3333, 0.0665], ["N", 0.8333, 0.6667, 0.0665], ["N", 0.8333, 0.1667, 0.0665], ["Ga", 0.0, 0.5, 0.1067], ["Ga", 0.1667, 0.8333, 0.1067], ["Ga", 0.0, 0.0, 0.1067], ["Ga", 0.1667, 0.3333, 0.1067], ["Ga", 0.3333, 0.6667, 0.1067], ["Ga", 0.3333, 0.1667, 0.1067], ["Ga", 0.5, 0.5, 0.1067], ["Ga", 0.6667, 0.8333, 0.1067], ["Ga", 0.5, 0.0, 0.1067], ["Ga", 0.6667, 0.3333, 0.1067], ["Ga", 0.8333, 0.6667, 0.1067], ["Ga", 0.8333, 0.1667, 0.1067], ["N", 0.1667, 0.6667, 0.1198], ["N", 0.3333, 1.0, 0.1198], ["N", 0.1667, 0.1667, 0.1198], ["N", 0.3333, 0.5, 0.1198], ["N", 0.5, 0.8333, 0.1198], ["N", 0.5, 0.3333, 0.1198], ["N", 0.6667, 0.6667, 0.1198], ["N", 0.8333, 1.0, 0.1198], ["N", 0.6667, 0.1667, 0.1198], ["N", 0.8333, 0.5, 0.1198], ["N", 0.0, 0.8333, 0.1198], ["N", 1.0, 0.3333, 0.1198], ["Ga", 0.1667, 0.6667, 0.16], ["Ga", 0.3333, 1.0, 0.16], ["Ga", 0.1667, 0.1667, 0.16], ["Ga", 0.3333, 0.5, 0.16], ["Ga", 0.5, 0.8333, 0.16], ["Ga", 0.5, 0.3333, 0.16], ["Ga", 0.6667, 0.6667, 0.16], ["Ga", 0.8333, 1.0, 0.16], ["Ga", 0.6667, 0.1667, 0.16], ["Ga", 0.8333, 0.5, 0.16], ["Ga", 0.0, 0.8333, 0.16], ["Ga", 1.0, 0.3333, 0.16], ["N", 0.0, 0.5, 0.1732], ["N", 0.1667, 0.8333, 0.1732], ["N", 0.0, 0.0, 0.1732], ["N", 0.1667, 0.3333, 0.1732], ["N", 0.3333, 0.6667, 0.1732], ["N", 0.3333, 0.1667, 0.1732], ["N", 0.5, 0.5, 0.1732], ["N", 0.6667, 0.8333, 0.1732], ["N", 0.5, 0.0, 0.1732], ["N", 0.6667, 0.3333, 0.1732], ["N", 0.8333, 0.6667, 0.1732], ["N", 0.8333, 0.1667, 0.1732], ["Ga", 0.0, 0.5, 0.2134], ["Ga", 0.1667, 0.8333, 0.2134], ["Ga", 0.0, 0.0, 0.2134], ["Ga", 0.1667, 0.3333, 0.2134], ["Ga", 0.3333, 0.6667, 0.2134], ["Ga", 0.3333, 0.1667, 0.2134], ["Ga", 0.5, 0.5, 0.2134], ["Ga", 0.6667, 0.8333, 0.2134], ["Ga", 0.5, 0.0, 0.2134], ["Ga", 0.6667, 0.3333, 0.2134], ["Ga", 0.8333, 0.6667, 0.2134], ["Ga", 0.8333, 0.1667, 0.2134], ["N", 0.1667, 0.6667, 0.2265], ["N", 0.3333, 1.0, 0.2265], ["N", 0.1667, 0.1667, 0.2265], ["N", 0.3333, 0.5, 0.2265], ["N", 0.5, 0.8333, 0.2265], ["N", 0.5, 0.3333, 0.2265], ["N", 0.6667, 0.6667, 0.2265], ["N", 0.8333, 1.0, 0.2265], ["N", 0.6667, 0.1667, 0.2265], ["N", 0.8333, 0.5, 0.2265], ["N", 0.0, 0.8333, 0.2265], ["N", 1.0, 0.3333, 0.2265], ["H", 0.3333, 1.0, 0.2474], ["H", 0.1667, 0.1667, 0.2474], ["H", 0.3333, 0.5, 0.2474], ["H", 0.5, 0.8333, 0.2474], ["H", 0.6667, 0.6667, 0.2474], ["H", 0.6667, 0.1667, 0.2474], ["H", 0.8333, 0.5, 0.2474], ["H", 0.0, 0.8333, 0.2474], ["H", 1.0, 0.3333, 0.2474], ["Sn", 0.9985, 0.3372, 0.6386], ["O", 0.3891, 0.1873, 0.7064], ["Sn", 0.1014, 0.8627, 0.8903], ["O", 0.2874, 0.815, 0.7511], ["O", 0.6186, 0.2982, 0.6125], ["O", 0.3352, 0.9099, 0.8093], ["O", 0.9927, 0.951, 0.8667], ["O", 0.1763, 0.483, 0.7589], ["O", 0.9948, 0.1666, 0.9185], ["O", 0.6581, 0.508, 0.9161], ["O", 0.8049, 0.1464, 0.9612], ["O", 0.173, 0.0496, 0.6718], ["Si", 0.3971, 0.6313, 0.8703], ["O", 0.5158, 0.5043, 0.9624], ["O", 0.7129, 0.3886, 0.798], ["Sn", 0.0433, 0.5303, 0.864], ["Sn", 0.8463, 0.5267, 0.6912], ["Si", 0.6567, 0.9979, 0.9507], ["O", 0.216, 0.7181, 0.6558], ["Sn", 0.4809, 0.0267, 0.9072], ["O", 0.1169, 0.7848, 0.6134], ["O", 0.9846, 0.3676, 0.8996], ["O", 0.5601, 0.3979, 0.7572], ["O", 0.0258, 0.6367, 0.7811], ["O", 0.1978, 0.2019, 0.7655], ["Si", 0.9953, 0.8366, 0.9525], ["O", 0.6982, 0.8445, 0.6135], ["Si", 0.9727, 0.2191, 0.8875], ["O", 0.6796, 0.5116, 0.6651], ["O", 0.8498, 0.7252, 0.966], ["O", 0.5993, 0.1078, 0.7494], ["O", 0.8719, 0.6776, 0.7161], ["Sn", 0.0992, 0.7948, 0.8064], ["Si", 0.202, 0.0597, 0.7599], ["O", 0.5202, 0.0031, 0.962], ["O", 0.102, 0.29, 0.7131], ["Sn", 0.0855, 0.2816, 0.7534], ["O", 0.326, 0.6413, 0.6134], ["O", 0.9758, 0.8342, 0.9202], ["O", 0.6373, 0.9989, 0.9176], ["Sn", 0.3531, 0.5169, 0.6375], ["O", 0.5184, 0.6415, 0.6615], ["O", 0.8489, 0.1713, 0.6154], ["O", 0.3355, 0.1544, 0.6141], ["Sn", 0.1887, 0.1353, 0.8629], ["O", 0.335, 0.64, 0.9595], ["O", 0.2941, 0.8655, 0.8954], ["Sn", 0.6092, 0.8054, 0.6916], ["O", 0.5732, 0.407, 0.8579], ["O", 0.1027, 0.2518, 0.8683], ["O", 0.179, 0.3294, 0.6152], ["Sn", 0.1765, 0.1758, 0.9372], ["O", 0.3688, 0.0979, 0.7624], ["Si", 0.8636, 0.8334, 0.8469], ["O", 0.4738, 0.6609, 0.9002], ["O", 0.7414, 0.6313, 0.7779], ["Sn", 0.9726, 0.316, 0.9417], ["O", 0.4831, 0.0178, 0.6128], ["Sn", 0.4399, 0.9528, 0.7733], ["Sn", 0.3408, 0.8751, 0.8506], ["Si", 0.0774, 0.6718, 0.6372], ["O", 0.9843, 0.4722, 0.9608], ["O", 0.8237, 0.6689, 0.614], ["O", 0.7586, 0.7096, 0.8671], ["O", 0.6664, 0.8672, 0.9622], ["Sn", 0.7385, 0.0129, 0.7504], ["O", 0.9331, 0.7757, 0.8254], ["O", 0.9844, 0.6533, 0.8845], ["Sn", 0.5256, 0.345, 0.9388], ["O", 0.3377, 0.1933, 0.9609], ["O", 0.5004, 0.2063, 0.9099], ["O", 0.5277, 0.0328, 0.866], ["O", 0.0344, 0.0022, 0.962], ["Sn", 0.6824, 0.6611, 0.6383], ["O", 0.3391, 0.3633, 0.9215], ["Sn", 0.4167, 0.5617, 0.9353], ["O", 0.8496, 0.9161, 0.7528], ["Sn", 0.5365, 0.2365, 0.7378], ["O", 0.7787, 0.9052, 0.834], ["O", 0.2008, 0.0829, 0.9028], ["O", 0.6906, 0.1226, 0.8199], ["O", 0.4895, 0.1635, 0.657], ["O", 0.5113, 0.5229, 0.6137], ["O", 0.8903, 0.1954, 0.7638], ["Si", 0.4876, 0.156, 0.6243], ["O", 0.0209, 0.5134, 0.6183], ["Si", 0.2402, 0.0323, 0.6997], ["O", 0.1147, 0.9439, 0.7823], ["O", 0.4696, 0.7864, 0.8534], ["Si", 0.2958, 0.7819, 0.6846], ["O", 0.5981, 0.6734, 0.7197], ["O", 0.1305, 0.8272, 0.9624], ["O", 0.9171, 0.3794, 0.6725], ["Sn", 0.0892, 0.4436, 0.6975], ["O", 0.2708, 0.9055, 0.6958], ["O", 0.6584, 0.352, 0.705], ["Sn", 0.6768, 0.9913, 0.8493], ["O", 0.4162, 0.5245, 0.8511], ["O", 0.2355, 0.5837, 0.8758], ["Si", 0.4604, 0.4154, 0.8387], ["Sn", 0.5128, 0.3295, 0.6758], ["O", 0.3533, 0.3415, 0.6573], ["O", 0.5206, 0.4631, 0.8079], ["Sn", 0.8514, 0.0002, 0.6351], ["Sn", 0.7398, 0.5339, 0.8801], ["O", 0.1529, 0.7102, 0.8391], ["O", 0.1542, 0.0084, 0.728], ["O", 0.0225, 0.0199, 0.6149], ["O", 0.8181, 0.4223, 0.8622], ["O", 0.1791, 0.4533, 0.6607], ["Sn", 0.1286, 0.6266, 0.7493], ["O", 0.9966, 0.4048, 0.831], ["O", 0.0033, 0.1661, 0.6558], ["O", 0.5818, 0.8958, 0.7761], ["O", 0.3238, 0.2589, 0.8364], ["O", 0.7751, 0.8478, 0.6637], ["Sn", 0.1852, 0.1663, 0.6404], ["Sn", 0.7657, 0.7214, 0.7423], ["O", 0.1298, 0.3027, 0.962], ["O", 0.9717, 0.4986, 0.7215], ["O", 0.96, 0.6459, 0.6598], ["O", 0.4587, 0.8402, 0.6809], ["O", 0.2216, 0.9698, 0.8549], ["Sn", 0.7946, 0.3248, 0.8257], ["Si", 0.6356, 0.4709, 0.7863], ["O", 0.6531, 0.3217, 0.9628], ["O", 0.2288, 0.6477, 0.7065], ["O", 0.8225, 0.1262, 0.8742], ["O", 0.7112, 0.9873, 0.7102]]}, "definitions": "The barrier for holes is the channel's valence edge less the insulator's, and that for electrons is the insulator's conduction edge less the channel's. By our own rule, the glass's valence edge passes over one filled level for every 20 anions, which in oxides usually puts it 0.2 to 0.7 eV under the highest, and with nitrogen can put it further. Its conduction edge passes over up to as many empty levels that are spread over fewer than ten atoms.", "run_times": ["r²SCAN and HSE06 on the channel's crystal (4 atoms): 11 s on 16 vCPUs (Intel Xeon).", "melt, quench and vibrations of the glass with PET-MAD, 6 runs (111 atoms): 2,125 to 2,832 s each on 4 vCPUs (AMD EPYC).", "r²SCAN relaxation of the glass in the DFT code, 6 runs (111 atoms): 274 to 1,076 s each on 16 vCPUs (AMD EPYC, Intel Xeon).", "levels of the glass in the DFT code, once with HSE06 and twice with dielectric-dependent PBE0, 6 runs (111 atoms): 330 to 627 s each on 16 vCPUs (AMD EPYC, Intel Xeon).", "melt and quench of the insulator on the channel with PET-MAD, 10 runs (297 atoms): 1,332 to 1,778 s each on 16 vCPUs (AMD EPYC).", "r²SCAN relaxation of the stack in the DFT code, 10 runs (387 atoms): 446 to 1,909 s each on 16 vCPUs (AMD EPYC, Intel Xeon)."]}